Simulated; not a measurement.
{"formula": "Ga5As3Se3", "space_group": "Pmm2", "property": "point defect", "of": {"defect": "As vacancy", "site": ["As", "2g", 0, 0.1718, 0.7573]}, "method": {"name": "r²SCAN+rVV10 supercell at one k-point, searched from several starting structures in PBEsol, corrected for its size, and set against HSE06's band edges", "program": "VASP 6.6.1, with our DFT code for the band edges and the permittivity, and pydefect 0.10.1 for the correction", "known_error": "Seven anion vacancies' levels were 0.6 eV from measured ones on average; formation energies were 0.5 eV off for Schottky and Frenkel pairs, nearly all in halides, and a like calculation of neutral oxygen vacancies was 0.8 eV off."}, "notes": ["Charges from +3 to −3 were calculated, in a supercell of 55 atoms whose images lie 9.7 Å apart. There, at one mean-value k-point, away from Γ, VASP relaxed 20 defect structures with PBEsol, and then, with r²SCAN+rVV10, the best at each charge that the defect held. A relaxation stops, often at its first step in the second functional, once it is predicted to gain under 4 meV more in the first or 8 meV in the second, and that gain is counted. One that runs out of steps may have up to 50 meV left. The size correction (after Kumagai and Oba) uses a static permittivity of 11.1 to 12.8 by axis."], "caution": "The crystal's structure or ground state is in some doubt; see the notes after the results.", "values": {"host_band_gap_eV": 1.47, "stable_charges": null, "transition_levels": [{"charges": "+1/-1", "above_valence_band_eV": null, "below_conduction_band_eV": null}, {"charges": "-1/-2", "above_valence_band_eV": null, "below_conduction_band_eV": null}, {"charges": "-2/-3", "above_valence_band_eV": null, "below_conduction_band_eV": null}], "formation_energy_with_fermi_level_at_valence_band_top_eV": {"+3": null, "+1": null, "0": null, "-1": 3.58, "-2": 4.82, "-3": null}, "formation_energy_with_fermi_level_in_mid_gap_eV": null, "growth_for_these_energies": {"favours_the_defect": "most", "chemical_potentials_from_elements_at_0_K_eV": {"As": -0.29}, "in_equilibrium_with": ["the phases into which the crystal would decompose, in its place", "solid GaAs from the Materials Project", "solid Ga₂Se₃ from the Materials Project", "solid GaSe from the Materials Project"]}, "opposite_growth": {"chemical_potentials_from_elements_at_0_K_eV": {"As": 0.0}, "in_equilibrium_with": ["the phases into which the crystal would decompose, in its place", "elemental As"], "adds_to_formation_energy_eV": 0.29}, "unpaired_electrons": {"+1": null, "-1": 0, "-2": 1, "-3": null}}, "structure": {"cell": {"a": 3.932, "b": 11.768, "c": 5.62}, "sites": [["Ga", "1a", 0, 0, 0], ["Ga", "2g", 0, 0.3419, 0.0079], ["Ga", "2h", 0.5, 0.1695, 0.5033], ["As", "1c", 0.5, 0, 0.2541], ["As", "2g", 0, 0.1718, 0.7573], ["Se", "1b", 0, 0.5, 0.7553], ["Se", "2h", 0.5, 0.3454, 0.2768]], "relaxed_in": "r²SCAN+rVV10", "starting_structure": "a calculated one, made by putting other elements into a structure from the Materials Project or the Crystallography Open Database and relaxing it with the learned potential PET-OMat"}, "ground_state": {"method": "r²SCAN+rVV10", "program": "our DFT code", "energy_above_hull_meV_per_atom": 7, "magnetic_order": "none"}, "notes_on_the_results": {"notes": ["Aligned by the mean electrostatic potential, HSE06's valence-band top lies 0.28 eV below r²SCAN+rVV10's, and its conduction-band bottom 0.26 eV above r²SCAN+rVV10's, whose gap is 0.93 eV with the supercell's settings. Unless it is said below, a deep level stays put while those edges move, so its depth changes by that edge's shift.", "At a charge of +1, its 4 nearest Ga (at first 2.44 Å away) move by up to 0.5 Å outwards and 0.5 Å inwards. At a charge of −1, its 4 nearest Ga (at first 2.44 Å away) move about 0.4 Å inwards. At a charge of −2, with one unpaired electron and 50% of the atoms' spin on two Ga and one As, its 4 nearest Ga (at first 2.44 Å away) move by 0.3 to 0.7 Å inwards. At a charge of −3, its 4 nearest Ga (at first 2.44 Å away) move about 0.6 Å inwards.", "At a charge of +3 it or the atoms near it can rearrange, but the best such structure that was found didn't come out stable: its 4 nearest Ga (at first 2.44 Å away) move by up to 0.6 Å outwards and 0.5 Å inwards, and two Se have formed a bond of 2.49 Å.", "These energies put the crystal 7 meV per atom above its competing phases of other formulas, which is within the functional's error, so it is taken as level with them, which narrows the chemical potentials' range or fixes them.", "It didn't settle on every site, so a lower one may have been missed. Not every starting structure settled in the search for a distortion that traps a hole at a charge of −1, so a lower state at a charge of 0 may have been missed.", "Where this defect's charge is +3, an atom has left its site, or a carrier lies some way off, so the defect has no clear centre. The size correction's point charge is then put at whichever of several places, among the defect's parts, makes the correction largest. One point charge describes so extended a defect only roughly, so that energy and its levels are less sure.", "With the Fermi level at the valence-band top, Se on As's site and a distant vacancy of Se together cost 1.6 eV less, so there this vacancy may turn into such a pair. A separate search, for the crystal's doping limits, found this defect lower at a charge of −1 and −3, though perhaps on another site. So a stable charge or a level may be missing or wrong here.", "The size correction reaches 1.6 eV, so the energy at a charge of −3 is less sure. The charge −2 is stable by only 0.06 eV, which is within this method's error, so it may not be stable at all.", "Separate calculations, on this crystal or similar ones, suggest that, at a charge of +3, +1 or 0, the vacancy may have a lower structure than this search found, in which an atom of another element has left its own site for the empty one. So the values that this is estimated to change most aren't given, and others may be off by some tenths of an eV. The other values and notes are for the structures that were found, which may persist behind a barrier that wasn't calculated.", "At one or more charges, the potentials at the distant atoms, on which the correction for the supercell's size is aligned, disagree among themselves. So that correction is unusually uncertain there, and the values that it's likeliest to spoil aren't given.", "At some charges this defect may have a lower structure than the one that is described here, on this site or another. So the values that this is likeliest to change aren't given, and the others are for the structures that were found.", "The remaining notes are on the crystal's structure and ground state.", "At its size, the gap in r²SCAN+rVV10 is typically 20 to 40% too narrow, by our tests, and can be under half the real one."]}, "run_times": {"this_property": ["Our DFT code, r²SCAN single point, 2 runs (11 atoms): 19 s (32 k-points) and 36 s (140 k-points) on 4 vCPUs (AMD EPYC).", "Our DFT code, r²SCAN single point with band energies (11 atoms, 100 k-points, bands at 118 k-points): 21 s on 16 vCPUs (AMD EPYC).", "Our DFT code, r²SCAN single point with band energies (11 atoms, 100 k-points, bands at 26 k-points): 25 s on 4 vCPUs (AMD EPYC).", "Our DFT code, HSE06 single point with band energies (11 atoms, 64 k-points, bands at 1 k-point): 3.2 min on 16 vCPUs (Intel Xeon).", "Our DFT code, r²SCAN single point with band energies (11 atoms, 72 k-points, bands at 4 k-points): 24 s on 4 vCPUs (Intel Xeon).", "Our DFT code, r²SCAN DFPT Γ-point phonons, permittivity and Born charges with their ground state (11 atoms, 100 k-points, further k-points of its own for the field's response): 3.0 min on 16 vCPUs (Intel Xeon).", "pydefect, finite-size charge corrections, 23 runs: 2 to 4 s each on 4 vCPUs, summing to 55 s.", "Its runs, timed or not, include those on the perfect crystal, and any on an element, but not those behind its hull of competing phases."]}}